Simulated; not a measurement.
{"formula": "K3Ba2PuO6", "space_group": "C2/m", "property": "band gap", "method": {"name": "HSE06, without phonons or spin–orbit coupling", "program": "dft", "known_error": "We have no test on such magnets, and in our tests on four magnetic dioxides of actinides HSE06 missed the measured gap by 0.3 eV on average."}, "notes": ["Whether the gap is direct is judged in the zone of the magnetic cell, which is twice as large as the crystal's primitive cell and folds its bands.", "Spin–orbit coupling, which is left out, splits a partly filled f shell, and may change this gap markedly.", "The remaining notes are on the crystal's structure and ground state.", "A partly filled 5f shell has several states in r²SCAN, and a calculation can end in one that is up to 0.1 eV per atom above the lowest, with another gap and another ranking of the magnetic orders.", "r²SCAN puts the filled 5f levels of plutonium too high and the empty ones too low, so the real gap may be much wider than r²SCAN's, as it was by 1.5 to 2 eV in our tests of three dioxides.", "r²SCAN can choose the wrong magnetic order, or give one to a crystal that really has none."], "caution": "The crystal's structure or ground state is in some doubt; see the notes after the results.", "structure": {"cell": {"a": 6.551, "b": 11.392, "c": 6.543, "beta": 109.73}, "sites": [["K", "2a", 0, 0, 0], ["K", "4g", 0, 0.3426, 0], ["Ba", "4h", 0, 0.1674, 0.5], ["Pu", "2d", 0, 0.5, 0.5], ["O", "4i", 0.2874, 0, 0.6921], ["O", "8j", 0.2033, 0.3625, 0.6979]], "relaxed_in": "r²SCAN", "starting_structure": "a calculated one from the Alexandria database"}, "values": {"band_gap_eV": 3.08, "gap_type": "indirect", "least_direct_gap_eV": 3.12, "band_gap_with_spin_orbit_eV": null}, "ground_state": {"method": "r²SCAN", "program": "dft", "energy_above_hull_meV_per_atom": 0, "band_gap_eV": 1.34, "band_gap_with_spin_orbit_eV": 1.31, "magnetic_order": "antiferromagnetic"}, "notes_on_the_results": {"notes": ["HSE06 with spin–orbit coupling isn't set up here for magnets. The change that the coupling makes in r²SCAN would leave a gap of 3.06 eV, but what it does to this partly filled shell there needn't hold in HSE06.", "The remaining notes are on the crystal's structure and ground state.", "The ground state's moments on plutonium are the spins alone, without the orbital moments that spin–orbit coupling brings. The real moments on plutonium, and their order, may be quite different, or they may vanish."]}, "run_times": {"this_property": ["HSE06 single point with band energies, 2 runs (24 atoms, 18 k-points, bands at 6 k-points, spin-polarised): 60 to 62 min each on 16 vCPUs (Intel Xeon).", "PBEsol+U single point, 2 runs (24 atoms, 8 k-points, spin-polarised): 56 to 65 s each on 4 vCPUs (Intel Xeon).", "PBEsol+U single point (24 atoms, 8 k-points, spin-polarised): 76 s on 16 vCPUs (Intel Xeon).", "PBEsol+U search for the lowest filling of the orbitals (24 atoms, 8 k-points, spin-polarised, light settings): 9.7 min on 4 vCPUs (Intel Xeon).", "Together these used 34 vCPU-hours."]}}